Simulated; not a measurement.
{"formula": "C14H9F5N2O2", "space_group": "P2_1", "property": "orbital make-up of the electronic states", "method": {"name": "r²SCAN+rVV10, with Löwdin's projections of the states", "program": "our DFT code", "known_error": "In our tests on 61 crystals, our DFT code and VASP agreed within 0.05 eV on a centre and 1 point on a share nine times in ten, but another choice of orbitals often changes a share by 10 to 60% of itself, and typically moves a centre by 0.1 eV, or by 0.3 for an early metal's d and 0.7 for a metal's p."}, "notes": ["Our DFT code projects the states on free atoms' orbitals, made orthogonal by Löwdin's method, and our own script averages over energy, so counts and shares are approximate.", "A shell's centre is the mean energy of the middle 80% of its filled states, over all its element's atoms, and its marks are the means around their 10% and 90% points. Its count includes its share of the bonds, so a formally empty shell has one too.", "What a shell has below the lowest energy that is counted, as in the 2s bands of N, O and F, is left out, so its count can be short.", "Energies are from the valence-band top, and states are counted down to −12 eV. A shell may have gaps between its marks, so its centre is a mean and needn't be a level. Weight in a distant band can pull a mark far out, and the centre too.", "The shares of the highest filled and the lowest empty state are means over any states that are degenerate with them. Those within 0.3 eV can differ, since a flatter band nearby can outweigh that state.", "The rest of the states lies in shells that aren't named, such as most elements' outer s, or in no orbital, as between the atoms.", "The remaining notes are on the crystal's structure and ground state.", "In a crystal of molecules, the gap in r²SCAN+rVV10 was typically 35 to 45% narrower than by G₀W₀ in our tests."], "structure": {"cell": {"a": 7.205, "b": 5.932, "c": 14.503, "beta": 92.1}, "sites": [["C", "2a", 0.0691, 0, 0.2271], ["C", "2a", 0.1061, 0.149, 0.299], ["C", "2a", 0.1141, 0.0583, 0.1384], ["C", "2a", 0.1861, 0.3593, 0.285], ["C", "2a", 0.1966, 0.2646, 0.1223], ["C", "2a", 0.2268, 0.5249, 0.3613], ["C", "2a", 0.2319, 0.4115, 0.1949], ["C", "2a", 0.2805, 0.8933, 0.8534], ["C", "2a", 0.2909, 0.892, 0.7581], ["C", "2a", 0.3355, 0.7037, 0.904], ["C", "2a", 0.357, 0.7023, 0.7126], ["C", "2a", 0.3623, 0.7129, 0.6101], ["C", "2a", 0.4011, 0.5142, 0.859], ["C", "2a", 0.4128, 0.5127, 0.7635], ["H", "2a", 0.0287, 0.974, 0.5807], ["H", "2a", 0.1271, 0.6655, 0.4745], ["H", "2a", 0.229, 0.0413, 0.8882], ["H", "2a", 0.2504, 0.0381, 0.7174], ["H", "2a", 0.3265, 0.7031, 0.9784], ["H", "2a", 0.4433, 0.3664, 0.8983], ["H", "2a", 0.4635, 0.363, 0.7297], ["H", "2a", 0.448, 0.9508, 0.4006], ["H", "2a", 0.4813, 0.5827, 0.4975], ["O", "2a", 0.2621, 0.8496, 0.5658], ["O", "2a", 0.3751, 0.6312, 0.3628], ["N", "2a", 0.0987, 0.5495, 0.4241], ["N", "2a", 0.4784, 0.5756, 0.5674], ["F", "2a", 0.0106, 0.3018, 0.7574], ["F", "2a", 0.0634, 0.0816, 0.3835], ["F", "2a", 0.0797, 0.917, 0.0688], ["F", "2a", 0.2418, 0.3191, 0.0369], ["F", "2a", 0.3079, 0.6096, 0.1746]], "relaxed_in": "r²SCAN+rVV10", "starting_structure": "a measured one from the Crystallography Open Database"}, "values": {"filled_shells": {"C 2p": {"electrons_per_atom": 2.5, "centre_eV": -4.87, "lower_mark_eV": -9.7, "upper_mark_eV": -0.4}, "H 1s": {"electrons_per_atom": 0.6, "centre_eV": -5.91, "lower_mark_eV": -9.5, "upper_mark_eV": -2.5}, "O 2p": {"electrons_per_atom": 4.7, "centre_eV": -2.4, "lower_mark_eV": -6.2, "upper_mark_eV": -0.2}, "N 2p": {"electrons_per_atom": 4.1, "centre_eV": -4.89, "lower_mark_eV": -9.1, "upper_mark_eV": -0.5}, "F 2p": {"electrons_per_atom": 5.2, "centre_eV": -6.1, "lower_mark_eV": -9.4, "upper_mark_eV": -3.3}}, "shares_within_0.3_eV_of_the_valence_band_top_percent": {"C 2p": 51, "O 2p": 34, "F 2p": 8, "N 2p": 6, "the rest": 2}, "shares_within_0.3_eV_of_the_conduction_band_bottom_percent": {"C 2p": 77, "O 2p": 8, "N 2p": 7, "F 2p": 3, "H 1s": 1, "the rest": 5}, "shares_of_the_highest_filled_state_percent": {"C 2p": 67, "O 2p": 23, "F 2p": 7, "N 2p": 2, "the rest": 1}, "shares_of_the_lowest_empty_state_percent": {"C 2p": 76, "N 2p": 7, "O 2p": 7, "F 2p": 4, "H 1s": 1, "the rest": 5}}, "ground_state": {"method": "r²SCAN+rVV10", "program": "our DFT code", "energy_above_hull_meV_per_atom": 295, "magnetic_order": "none"}, "notes_on_the_results": {"notes": ["The remaining notes are on the crystal's structure and ground state.", "Its volume ends 5% smaller than in the measured structure from which it began. The calculation leaves out thermal and zero-point expansion."]}, "run_times": {"this_property": ["Our DFT code, r²SCAN+rVV10 single point with density of states (64 atoms, 60 k-points, 320-point k-mesh for the density of states): 3.2 min on 16 vCPUs (AMD EPYC)."]}}